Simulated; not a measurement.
{"formula": "La4CoIn3", "space_group": "P4/mmm", "property": "electric field gradients and quadrupole couplings", "method": {"name": "r²SCAN", "program": "dft", "known_error": "In our tests on 74 crystals, none a known magnet or with a U, 83 quadrupole couplings lay typically 10% from the measured ones, but small ones can be far off, and in four salts with nearly degenerate d orbitals Fe's Mössbauer splittings were mostly 1.6 to 3 times too large."}, "notes": ["The gradients are for atoms at rest. Vzz is the tensor's principal value of largest size. A coupling is the size of eQVzz/h, for the isotope's tabulated quadrupole moment Q (Stone, IAEA, INDC(NDS)-0833, 2021). A site's number counts its element's sites in the structure's order.", "Spin–orbit coupling is left out, which can move the gradients at and beside In. In our tests it moved some heavy elements' by next to nothing, and Bi's in Bi₂Se₃ by over half.", "The gradients are those of the magnetic state, whose order, uneven filling of the orbitals or slight distortion can give a site a gradient or an asymmetry that the structure's symmetry forbids. Where it makes a site's atoms differ, the largest is given. An NQR line leaves out the hyperfine field of that order, which would split it.", "The remaining notes are on the crystal's structure and ground state.", "r²SCAN puts the magnetic metals Cr, Fe and Co too low in energy beside many of their compounds, so one that has been made can seem unstable, most of all where that element is among its competing phases.", "r²SCAN can give a metal moments that are too large, or that the real one lacks, and can choose the wrong order."], "caution": "Some of these results are doubtful; see the notes after them.", "values": {"sites": {"La1": {"Vzz_1e21_V_per_m2": 2.9, "asymmetry": 0.0, "isotope": "139La", "quadrupole_coupling_size_MHz": 14.4, "highest_NQR_line_MHz": 3.09}, "La2": {"Vzz_1e21_V_per_m2": -4.98, "asymmetry": 0.0, "isotope": "139La", "quadrupole_coupling_size_MHz": 24.8, "highest_NQR_line_MHz": 5.32}, "Co": {"Vzz_1e21_V_per_m2": 1.24, "asymmetry": 0.0, "isotope": "59Co", "quadrupole_coupling_size_MHz": 12.6, "highest_NQR_line_MHz": 2.69}, "In1": {"Vzz_1e21_V_per_m2": -9.85, "asymmetry": 0.0, "Vzz_axis": "along c", "isotope": "115In", "quadrupole_coupling_size_MHz": 184, "highest_NQR_line_MHz": 30.7}, "In2": {"Vzz_1e21_V_per_m2": -9.45, "asymmetry": 0.0, "Vzz_axis": "along c", "isotope": "115In", "quadrupole_coupling_size_MHz": 176, "highest_NQR_line_MHz": 29.4}}}, "structure": {"cell": {"a": 3.718, "c": 16.769}, "sites": [["La", "2g", 0, 0, 0.101], ["La", "2g", 0, 0, 0.3667], ["Co", "1c", 0.5, 0.5, 0], ["In", "1d", 0.5, 0.5, 0.5], ["In", "2h", 0.5, 0.5, 0.2344]], "relaxed_in": "r²SCAN", "starting_structure": "a guess, made by putting other elements into a known structure and scaling its cell"}, "ground_state": {"method": "r²SCAN", "program": "dft", "energy_above_hull_meV_per_atom": 58, "magnetic_order": "ferromagnetic"}, "notes_on_the_results": {"notes": ["By Löwdin's projections, In1's p orbital along the axis of Vzz holds 0.81 electrons, and the two across it 0.68 each on average; In2's p orbital along the axis of Vzz holds 0.82 electrons, and the two across it 0.68 each on average. These counts move charge from anions to cations, so they compare only between sites with like neighbours, and to about 0.03 electron. In our tests an imbalance of under 0.2 electron followed the gradient poorly.", "At La1, La2 and Co, a coarser mesh of k-points may change the gradient by up to a quarter, or by 0.04 × 10²¹ V/m² where it is small."]}, "run_times": {"this_property": ["r²SCAN single point with electric field gradients, 2 runs (8 atoms, spin-polarised): 39 s (864 k-points) and 77 s (1,734 k-points) on 16 vCPUs (AMD EPYC).", "r²SCAN single point (8 atoms, 392 k-points, spin-polarised): 2.0 min on 4 vCPUs (AMD EPYC).", "Together these used 39 vCPU-minutes."]}}